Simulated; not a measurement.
{"subject": "A step of wet etching: the Hf–O bond of HfF₃–OHf(OH)₃, attacked in water by OH⁻, with 3 further water molecules", "context": "The cluster is a free molecule that stands for one site of HfO₂, with no lattice to hold it. A metal starts with at most four neighbours here, fewer than it has in many solids, and so may react far more easily than its film. Its levels include its uptake of water, which is taken to be fast, so they aren't like for like with a nonmetal's. It can take up only the case's own few waters, which it shares with any second metal, so it may still have too few. The etchant is met in TMAH, KOH and ammonia baths. Clusters and etchants are crossed systematically, so this needn't be a workable etch, and one step's rate isn't a film's etch rate.", "cluster_smiles": "[OH][Hf]([OH])([OH])[O:2][Hf:1]([F])([F])[F]", "etchant_smiles": "[OH-:3]", "numbered_atoms": "1 is the centre, 2 leaves it, and 3 or an atom like it attacks. Protons on N, O, S and halogens are free to move, so the names are of the starting forms.", "total_charge": -1, "method": {"search": "A learned potential (OrbMol-v2), with a correction for the solvent that we fitted to DFT, searched at random for the complexes, intermediates and saddles, with protons passing directly or by way of the other molecules. It kept only paths on which the named etchant breaks the named bond, though a water may bind the centre too, and which leave the cluster's other bonds whole. So an attack by another of the molecules, on another bond or on a capping group may be faster. It also left out structures with a further bridge to a metal, which can be much lower. Most of that search ran on a quicker network that we taught to copy the potential, which then refined the lowest. A second search tried more of the waters on each metal, and other ways of sharing them and their protons, at the minima and saddles of the likelier paths, and a third did so again at those that then seemed to decide the barrier. DFT converged those that seemed clearly lower, and ωB97M-V chose among them. B3LYP-D4 binds each of a metal's ligands about 10 kJ/mol more weakly than ωB97M-V. That, and its liking for H₃O⁺, were then allowed for in choosing those forms, the paths and the side wells. All structures are closed shells, so no path by way of radicals, or of the solid's own electrons and holes, was searched.", "structures_and_vibrations": "B3LYP-D4 in PySCF, in a C-PCM continuum of water with SMD's radii (but at least 2 Å for metals), then converged the lowest candidates, followed each saddle downhill to both its ends by relaxations in short steps, and gave the vibrations, by differences of its forces. Its basis is def2-SVP on H to F, and def2-TZVP on heavier atoms without the main groups' f functions, with diffuse functions on N, chalcogens and halogens. Every structure, vibration and energy here is from DFT or beyond. ", "energies": "Final energies are single points by PySCF, in the def2-TZVPD basis with density fitting, in SMD's continuum of water at 25 °C, with SMD18's radii for Br and I and at least 2 Å for each metal. Elements past Kr have def2's scalar-relativistic core potentials, and there is no other relativity, no spin–orbit coupling and no counterpoise correction. The second continuum is C-PCM, with 1.2 times the van der Waals radii (1.32 Å for H, and at least 2.4 Å for metals) and no surface tensions. The values in a vacuum are on the same structures. There most ions with two or more negative charges don't bind their last electrons, which only the basis holds in. CCSD(T) is a composite estimate of its basis limit in a vacuum, with ωB97M-V's solvation energy added: Hartree–Fock in quadruple zeta, MP2's correlation extrapolated from triple and quadruple zeta (both by PySCF), and Psi4's DLPNO-CCSD(T) less its local MP2 in triple zeta, with its normal cut-offs, but for a tight one on pairs and looser ones on triples. The bases are jun-cc-pV(n+d)Z for H, B to F and Al to Cl, cc-pwCVnZ for the d block, and aug-cc-pwCVnZ less its highest diffuse shell for the heavier p block, with core potentials from Cu on. The d block's outer cores and the heavier p block's d shells are correlated, and other cores are frozen. On 14 small reactions of ours, the local approximation was 0.014 eV (0.6% of their mean size) from canonical CCSD(T) on average, and at most 0.04 eV (3%), and bound every complex a little too weakly.", "charges_and_bond_orders": "Charges, Wiberg's bond orders (both in intrinsic atomic orbitals) and frontier levels are ωB97M-V's in SMD. Atoms are numbered by their lines in that point's own structure, and angles are in degrees.", "free_energies": "A free energy adds to each method's energy the zero-point and thermal terms of a rigid rotor and harmonic oscillator, with Grimme's free-rotor entropy for soft modes, at 1 mol/L. Each state is the lowest arrangement that was found for it, with no symmetry number or entropy of conformers, so values are for one bond. Changes of conformer and of hydrogen bonds, the moves of protons away from an intermediate's centre or within the reactants' and products' complexes, and a metal's uptake of water are all taken to be fast.", "barriers_and_rates": "The barrier is the largest rise in free energy along the path, from the separate reactants, their complex, or any intermediate that is reached before that rise's top. B3LYP-D4, with estimated thermal terms, judges which minima off the path are so reached. But where such a minimum seemed deep enough to raise the barrier, and its way in lay within about 30 kJ/mol of that top, ωB97M-V at 25 °C settles it for all methods. Every method's barrier is along the path that is lowest by ωB97M-V, which needn't be its own lowest. Rates are Eyring's, with no tunnelling or recrossing. The continuum is that of pure water at 25 °C at every temperature, which is a rough stand-in for a hot or concentrated bath, and its own entropy is counted in the energy. Bringing molecules together costs a gas's entropy here, so a barrier from the separate reactants probably grows too fast with temperature, by roughly 15 kJ/mol in 100 K, and these rates give no reliable activation energy."}, "known_errors": "These calculations missed their check against measurements, in every method. On 31 measured rates of molecules in water, ωB97M-V's barriers are 13 kJ/mol (17%) off on average, which is over a hundredfold in rate. It orders 49 of 53 clearly different pairs of molecules' rates rightly, but its differences are about as far off as the measured ones are large. Against 19 etch rates of Si, Ge and their compounds, each taken as one site's barrier, it's 27 kJ/mol (30%) off, and orders only 16 of 21 clear pairs rightly, so it doesn't predict selectivities. Its 22 activation energies are 30 kJ/mol (51%) too low on average. No molecule tested an oxidation, fluoride's attack on Si, or any bond of Si or Ge but Si–O, and nothing tested HfO₂, ZrO₂, a low-k film or any III–V compound but AlN. For metals, ωB97M-V's barriers are 15 kJ/mol (29%) too low on average for eight exchanges on dissolved Al and Ga. Against nine etch rates of metals' oxides they are 44 (54%) too low, and order only 8 of 14 clear pairs rightly. Water's own path also runs in such a bath, so a barrier above water's doesn't mean that this etchant slows the step. In our own tests, three new searches in place of the one, with an earlier and less thorough way of following them up, moved 102 barriers by 4 kJ/mol (6%) on average, 13 of them by over 10, and by at most 26. Converging and vibrating the structures again in a triple-zeta basis on every atom moved 21 smaller cases' barriers by 1.2 kJ/mol (1.4%) on average, and by at most 4. The forces leave out the grid's response. Adding it, on a finer grid, moved 34 structures' free energies by 0.3 kJ/mol on average (0.4% of a typical barrier), and by at most 3.", "separate_reactants": {"about": "The zero of every level is the cluster alone at 1 mol/L, and the etchant together with its waters at 1 mol/L, each in the continuum. Its metal has taken up no more water there, so the other levels include any that it then binds.", "cluster": {"centre": "Hf6", "centre's_charge": 2.06, "centre's_neighbours": [{"atoms": "Hf6–O5", "group": "O(Hf), which leaves", "length_ang": 1.922, "bond_order": 1.01, "charge": -0.85, "hydrogen_bonds_accepted": 0}, {"atoms": "Hf6–F7", "group": "F", "length_ang": 1.956, "bond_order": 0.73, "charge": -0.57, "hydrogen_bonds_accepted": 0, "angle_from_the_leaving_atom": 108}, {"atoms": "Hf6–F8", "group": "F", "length_ang": 1.958, "bond_order": 0.73, "charge": -0.56, "hydrogen_bonds_accepted": 0, "angle_from_the_leaving_atom": 108}, {"atoms": "Hf6–F9", "group": "F", "length_ang": 1.957, "bond_order": 0.73, "charge": -0.56, "hydrogen_bonds_accepted": 0, "angle_from_the_leaving_atom": 107}], "highest_filled_eV": -11.268, "lowest_empty_eV": 0.466, "imaginary_modes_counted_as_real_per_cm": ["18i"]}, "etchant_with_its_waters": {"molecules": "OH⁻ + 3 H₂O", "highest_filled_eV": -9.85}}, "mechanism": "hydrolysis, in which the metal's uptake of water isn't counted as a step of its own", "lowest_path_found": [{"point": "the reactants' complex", "molecules": "Hf₂H₁₀O₈F₃⁻", "free_energy_at_25_C_kJ_per_mol": {"ωB97M-V": -192.5, "PBE0-D3(BJ)": -156.8, "r²SCAN-D4": -179.1, "LC-ωPBE-D3(BJ)": -182.5, "ωB97M-V in C-PCM": -259.3}, "energy_without_thermal_terms_by_ωB97M-V_kJ_per_mol": -277.8, "centre": "Hf6", "centre's_charge": 1.81, "centre's_neighbours": [{"atoms": "Hf6–O5", "group": "OH(Hf), which leaves", "length_ang": 2.186, "bond_order": 0.46, "charge": -0.83, "hydrogen_bonds_accepted": 0}, {"atoms": "Hf6–F7", "group": "F", "length_ang": 2.03, "bond_order": 0.61, "charge": -0.62, "hydrogen_bonds_accepted": 0, "angle_from_the_leaving_atom": 87}, {"atoms": "Hf6–F8", "group": "F", "length_ang": 2.031, "bond_order": 0.61, "charge": -0.62, "hydrogen_bonds_accepted": 0, "angle_from_the_leaving_atom": 91}, {"atoms": "Hf6–F9", "group": "F", "length_ang": 2.013, "bond_order": 0.64, "charge": -0.6, "hydrogen_bonds_accepted": 0, "angle_from_the_leaving_atom": 177}, {"atoms": "Hf6–O11", "group": "OH", "length_ang": 2.094, "bond_order": 0.61, "charge": -0.87, "hydrogen_bonds_accepted": 1, "angle_from_the_leaving_atom": 86}, {"atoms": "Hf6–O13", "group": "OH", "length_ang": 2.107, "bond_order": 0.59, "charge": -0.88, "hydrogen_bonds_accepted": 1, "angle_from_the_leaving_atom": 88}]}, {"point": "saddle 1", "what": "Between the two ends of its descents, Hf6–O5 breaks.", "unstable_mode_per_cm": "85i", "that_mode_mostly_changes": ["O5–Hf6"], "free_energy_at_25_C_kJ_per_mol": {"ωB97M-V": -126.0, "PBE0-D3(BJ)": -94.7, "r²SCAN-D4": -116.2, "LC-ωPBE-D3(BJ)": -112.8, "ωB97M-V in C-PCM": -179.7}, "energy_without_thermal_terms_by_ωB97M-V_kJ_per_mol": -210.3, "centre": "Hf6", "centre's_charge": 1.88, "centre's_neighbours": [{"atoms": "Hf6–O5", "group": "OH(Hf), which leaves", "length_ang": 3.281, "bond_order": 0.06, "charge": -0.89, "hydrogen_bonds_accepted": 0}, {"atoms": "Hf6–F7", "group": "F", "length_ang": 2.0, "bond_order": 0.65, "charge": -0.6, "hydrogen_bonds_accepted": 0, "angle_from_the_leaving_atom": 89}, {"atoms": "Hf6–F8", "group": "F", "length_ang": 2.013, "bond_order": 0.61, "charge": -0.6, "hydrogen_bonds_accepted": 1, "angle_from_the_leaving_atom": 60}, {"atoms": "Hf6–F9", "group": "F", "length_ang": 2.044, "bond_order": 0.56, "charge": -0.59, "hydrogen_bonds_accepted": 1, "angle_from_the_leaving_atom": 78}, {"atoms": "Hf6–O11", "group": "OH", "length_ang": 1.986, "bond_order": 0.89, "charge": -0.86, "hydrogen_bonds_accepted": 0, "angle_from_the_leaving_atom": 169}, {"atoms": "Hf6–O13", "group": "OH", "length_ang": 2.052, "bond_order": 0.68, "charge": -0.86, "hydrogen_bonds_accepted": 1, "angle_from_the_leaving_atom": 76}]}, {"point": "the products' complex", "molecules": "HfH₄O₃F₃⁻ + HfH₆O₅", "free_energy_at_25_C_kJ_per_mol": {"ωB97M-V": -145.0, "PBE0-D3(BJ)": -118.8, "r²SCAN-D4": -137.2, "LC-ωPBE-D3(BJ)": -135.2, "ωB97M-V in C-PCM": -200.5}, "energy_without_thermal_terms_by_ωB97M-V_kJ_per_mol": -224.3, "centre": "Hf6", "centre's_charge": 1.79, "centre's_neighbours": [{"atoms": "Hf6–O5", "group": "OH(Hf), which leaves", "length_ang": 4.337, "bond_order": 0, "charge": -0.87, "hydrogen_bonds_accepted": 1}, {"atoms": "Hf6–F7", "group": "F", "length_ang": 2.015, "bond_order": 0.63, "charge": -0.61, "hydrogen_bonds_accepted": 0}, {"atoms": "Hf6–F8", "group": "F", "length_ang": 2.041, "bond_order": 0.57, "charge": -0.6, "hydrogen_bonds_accepted": 1}, {"atoms": "Hf6–F9", "group": "F", "length_ang": 2.027, "bond_order": 0.6, "charge": -0.62, "hydrogen_bonds_accepted": 0}, {"atoms": "Hf6–O11", "group": "OH", "length_ang": 2.021, "bond_order": 0.81, "charge": -0.89, "hydrogen_bonds_accepted": 0}, {"atoms": "Hf6–O12", "group": "OH₂", "length_ang": 2.295, "bond_order": 0.34, "charge": -0.72, "hydrogen_bonds_accepted": 0}, {"atoms": "Hf6–O13", "group": "OH", "length_ang": 2.093, "bond_order": 0.61, "charge": -0.87, "hydrogen_bonds_accepted": 1}]}], "barrier": {"at_25_C_kJ_per_mol": {"ωB97M-V": 66.6, "PBE0-D3(BJ)": 62.1, "r²SCAN-D4": 62.9, "LC-ωPBE-D3(BJ)": 69.7, "ωB97M-V in C-PCM": 79.6}, "range_over_the_methods_kJ_per_mol": 17.5, "that_range_as_percent_of_ωB97M-V's_barrier": 26, "by_ωB97M-V_it_runs": "from the reactants' complex to saddle 1", "its_parts_by_ωB97M-V_kJ_per_mol": {"energy_in_a_vacuum": 58.8, "the_continuum": 8.7, "zero_point_energy": -0.2, "thermal_enthalpy": -0.2, "minus_T_times_entropy": -0.5}, "the_same_rise_by_the_structures'_B3LYP-D4_kJ_per_mol": 61.9}, "rates": [{"celsius": 25, "barrier_by_ωB97M-V_kJ_per_mol": 66.6, "log10_of_the_rate_per_second_with_1_mol_per_L_of_etchant": {"ωB97M-V": 1.1, "PBE0-D3(BJ)": 1.9, "r²SCAN-D4": 1.8, "LC-ωPBE-D3(BJ)": 0.6, "ωB97M-V in C-PCM": -1.2}}, {"celsius": 80, "barrier_by_ωB97M-V_kJ_per_mol": 66.6, "log10_of_the_rate_per_second_with_1_mol_per_L_of_etchant": {"ωB97M-V": 3.0, "PBE0-D3(BJ)": 3.7, "r²SCAN-D4": 3.6, "LC-ωPBE-D3(BJ)": 2.6, "ωB97M-V in C-PCM": 1.1}}], "net_reaction": {"about": "That bond's reaction with the neutral reagent, between separate molecules in the continuum with no explicit water, each at 1 mol/L but for water, which is pure. Against eight measured equilibria, ωB97M-V's net reactions are 28 kJ/mol (109%) too favourable for the four in which HF replaces a borate's OH, and 6 (47%) off on average for the rest.", "smiles": "O + [OH][Hf]([OH])([OH])[O][Hf]([F])([F])[F] >> [OH][Hf]([F])([F])[F] + [OH][Hf]([OH])([OH])[OH]", "free_energy_at_25_C_kJ_per_mol": {"ωB97M-V": 10.1, "PBE0-D3(BJ)": 11.7, "r²SCAN-D4": 10.5, "LC-ωPBE-D3(BJ)": 10.4, "CCSD(T)": 15.8, "ωB97M-V in C-PCM": 14.4}, "energy_without_thermal_terms_by_ωB97M-V_kJ_per_mol": 38.2}, "starts_in_the_search": 12372, "series": ["MF₃–OM(OH)₃, in which what changes is the element M", "HfF₃–OHf(OH)₃ with each etchant"], "structures_ang": {"the separate cluster": ["O 0.570 2.279 -0.109", "Hf -0.566 0.738 -0.627", "O -0.339 0.314 -2.553", "O -2.470 1.109 -0.211", "O 0.005 -0.851 0.437", "Hf 1.151 -1.967 1.503", "F 2.471 -0.810 2.366", "F 2.003 -3.261 0.305", "F 0.029 -2.851 2.841", "H 0.276 3.171 0.126", "H 0.057 0.878 -3.232", "H -3.187 1.251 -0.846"], "the reactants' complex": ["O 0.374 2.405 2.064", "Hf -0.855 1.102 1.130", "O -1.948 -0.526 -0.023", "O -2.358 2.382 0.704", "O 0.758 -0.351 0.900", "Hf 1.651 -1.623 -0.637", "F 1.815 -3.041 0.805", "F 3.510 -0.966 -0.151", "F 2.399 -2.881 -2.019", "O -1.630 0.298 2.815", "O -0.316 -2.148 -1.128", "O -0.105 1.666 -0.933", "O 1.509 -0.003 -1.978", "H 1.256 2.191 2.396", "H -1.347 -1.202 -0.512", "H -2.512 2.875 -0.112", "H -2.259 -0.437 2.818", "H -2.619 -0.229 -0.655", "H 1.154 -0.514 1.772", "H -0.768 1.935 -1.585", "H -0.568 -2.420 -2.022", "H 0.545 1.020 -1.405", "H 2.313 0.466 -2.243"], "saddle 1": ["O -0.316 2.123 2.946", "Hf -1.037 1.028 1.390", "O -1.736 -0.149 -0.457", "O -2.252 2.516 0.673", "O 0.481 -0.341 1.491", "Hf 1.837 -1.696 -1.172", "F 1.961 -3.431 -0.186", "F 2.994 -0.862 0.249", "F 1.491 0.213 -1.817", "O -2.431 0.004 2.452", "O 2.870 -2.219 -2.785", "O 0.450 1.972 -0.142", "O -0.177 -1.989 -1.432", "H -0.691 2.982 3.184", "H -2.136 0.340 -1.191", "H -2.092 3.158 -0.031", "H -3.044 -0.625 2.048", "H -1.143 -0.865 -0.859", "H 1.428 -0.235 1.327", "H 0.121 2.720 -0.664", "H 3.115 -3.132 -2.994", "H 0.863 1.346 -0.788", "H -0.556 -2.859 -1.242"], "the products' complex": ["O -2.018 -3.487 0.606", "Hf -1.565 -1.544 0.921", "O -2.961 -1.335 2.362", "O -0.241 -1.784 -0.912", "O -2.144 0.076 -0.206", "Hf 1.831 1.754 -0.650", "F 1.588 3.006 -2.211", "F 1.919 0.432 0.902", "F 1.921 3.326 0.626", "O 0.068 -1.240 2.027", "O 3.813 1.592 -1.011", "O -0.388 2.019 -0.126", "O 1.083 0.188 -1.820", "H -1.899 -3.925 -0.248", "H -3.026 -0.612 3.001", "H 0.358 -2.546 -0.905", "H 0.775 -0.665 1.665", "H 4.451 1.083 -0.493", "H -2.998 0.478 0.010", "H -1.063 1.267 -0.168", "H -0.612 2.558 0.648", "H 0.811 0.346 -2.735", "H 0.298 -0.986 -1.283"]}, "run_times": ["search by a learned potential (OrbMol-v2) plus a model of solvation, 6 runs (11 to 23 atoms): 88 to 982 s each on 16 vCPUs (AMD EPYC, Intel Xeon).", "convergence of saddles, with the descents to their ends, by B3LYP-D4 in C-PCM water, in PySCF (23 atoms): 1,132 s on 8 vCPUs (AMD EPYC).", "relaxation of the lowest candidates by B3LYP-D4 in C-PCM water, in PySCF, 3 runs (12 to 23 atoms): 713 to 754 s each on 8 vCPUs (AMD EPYC).", "vibrations by B3LYP-D4 in C-PCM water, in PySCF, 4 runs (12 to 23 atoms): 223 to 1,162 s each on 16 vCPUs (AMD EPYC, Intel Xeon).", "def2-TZVPD single points in PySCF, in four functionals in SMD water, and in ωB97M-V also in C-PCM and a vacuum, 3 runs (23 atoms): 699 to 976 s each on 8 vCPUs (Intel Xeon).", "relaxation of the lowest candidates by B3LYP-D4 in C-PCM water, in PySCF, 4 runs (3 to 11 atoms): 17 to 189 s each on 4 vCPUs (AMD EPYC, Intel Xeon).", "vibrations by B3LYP-D4 in C-PCM water, in PySCF, 4 runs (3 to 11 atoms): 7 to 174 s each on 4 vCPUs (AMD EPYC, Intel Xeon).", "search by a learned potential (OrbMol-v2) plus a model of solvation, 3 runs (3 to 9 atoms): 10 to 290 s each on 4 vCPUs (AMD EPYC).", "def2-TZVPD single points in PySCF, in four functionals in SMD water, and in ωB97M-V also in C-PCM and a vacuum, 5 runs (3 to 12 atoms): 18 to 436 s each on 4 vCPUs (AMD EPYC, Intel Xeon)."]}